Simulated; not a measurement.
{"formula": "MoS2", "space_group": "P6_3/mmc", "property": "a dopant's or impurity's charge states, levels and formation energy", "of": {"defect": "interstitial Ag"}, "series": ["Guests between the atoms in MoS2 (P6_3/mmc)", "Ag between the atoms in different crystals"], "results": {"r²SCAN+rVV10": {"method": {"name": "r²SCAN+rVV10 supercell at one k-point, searched from several starting structures in PBEsol, corrected for its size, and set against HSE06's band edges, with the energies of the states that are stable or nearly so from a larger supercell of 114 atoms at four k-points", "program": "VASP 6.6.1 for the supercells and the alignment of the band edges, and our DFT code for the host's permittivities, gap in HSE06 and competing phases, with our own scripts for the search, the relaxations and the size correction", "known_error": "As it's run here, against 10 measured levels of interstitials (all in Si or Ge), this method was 0.08 eV off on average, or 7% of the gap (18% at worst), where guessing mid-gap is 27% off. Any that it didn't find in the gap (2) count as at its edge. That passed our mark. As it's run here, against 33 measured levels of 4d and 5d metals on a site (21 in Si or Ge), this method was 0.18 eV off on average, or 14% of the gap (35% at worst), and mostly too high, where guessing mid-gap is 26% off. Any that it didn't find in the gap (5) count as at its edge. That passed our mark. The tests of the method as it's run here weren't blind: the calculation, and our rules for which values count, were refined after results on those cases had been seen, though nothing was fitted to them. Formation energies were checked only for 8 interstitial 3d metals in Si, and were 0.43 eV (16%) from measured ones on average, and mostly too low.", "formation_energies": "They are VASP's, all lowered by 0.04 eV, which is our DFT code's difference from it on single points at a charge of +1, each with its own elements. That is because VASP's PAW files here are lighter."}, "values": {"host_band_gap_in_HSE06_eV": 1.48, "stable_charges": [1, 0], "transition_levels": [{"charges": "+1/0", "above_valence_band_eV": 1.38, "below_conduction_band_eV": 0.1, "kind": "probably a shallow donor"}], "formation_energy_with_fermi_level_at_valence_band_top_eV": {"+1": 1.06, "0": 2.44}, "formation_energy_with_fermi_level_in_mid_gap_eV": 1.8, "growth_for_these_energies": {"favours_the_defect": "most", "chemical_potentials_from_elements_at_0_K_eV": {"Ag": 0.0}, "in_equilibrium_with": ["elemental Ag"]}, "unpaired_electrons": {"+1": 0, "0": 1}}, "bader_charges": {"method": "Bader's partition of r²SCAN+rVV10's density in our DFT code, on VASP's structures and spins, in units of e. They are usually much smaller than formal charges.", "by_the_cell's_charge": {"+1": {"guest": 0.59, "nearest_neighbours": [{"element": "S", "count": 6, "mean_charge": -0.71, "in_the_perfect_crystal": -0.66}]}, "0": {"guest": 0.52, "nearest_neighbours": [{"element": "S", "count": 6, "mean_charge": -0.71, "in_the_perfect_crystal": -0.66}]}}}, "second_code": {"method": "Our DFT code repeated the stable states in r²SCAN+rVV10 as single points on VASP's structures and spins, with its own PAW files and its own energies of the elements. It then searched each for a lower electronic state, with the spin free and the atoms held. The structures, the band edges, any change in a larger supercell and any hydrogen-like estimate are taken from the first calculation, so those aren't checked.", "levels_above_valence_band": {"(+1/0)": {"VASP_eV": 1.38, "dft_eV": 1.38, "difference_as_percent_of_the_gap": 0.3}}, "formation_energy_from_the_elements_in_mid_gap": {"VASP_eV": 1.84, "dft_eV": 1.8, "difference_as_percent": -2.1}, "search_by_charge": {"+1": "It found no state more than 0.05 eV lower.", "0": "It found no state more than 0.05 eV lower."}}}, "HSE06": {"method": {"name": "HSE06 supercell at one k-point, with the atoms relaxed from where r²SCAN+rVV10 left them after a search in PBEsol, and corrected for its size, with r²SCAN+rVV10's changes of energy in a larger supercell of 114 atoms at four k-points", "program": "Our DFT code, after the semilocal runs in VASP 6.6.1, with our own scripts for the search, the relaxations and the size correction", "known_error": "As it's run here, against 9 measured levels of interstitials (all in Si or Ge), this method was 0.13 eV off on average, or 12% of the gap (28% at worst), where guessing mid-gap is 26% off. Any that it didn't find in the gap (2) count as at its edge. That missed our pass mark, since it lacked over a fifth of the levels. It gave no value for 1 more. As it's run here, against 33 measured levels of 4d and 5d metals on a site (21 in Si or Ge), this method was 0.12 eV off on average, or 10% of the gap (32% at worst), and mostly too high, where guessing mid-gap is 26% off. Any that it didn't find in the gap (6) count as at its edge. That passed our mark. The tests of the method as it's run here weren't blind: the calculation, and our rules for which values count, were refined after results on those cases had been seen, though nothing was fitted to them."}, "values": {"host_band_gap_eV": 1.35, "stable_charges": [1, 0], "transition_levels": [{"charges": "+1/0", "rests_on": "a hydrogen-like model with r²SCAN's band mass", "above_valence_band_eV": 1.26, "below_conduction_band_eV": 0.09, "kind": "shallow donor"}]}}, "DD-RSH-CAM": {"method": {"name": "DD-RSH-CAM supercell at one k-point, with the atoms relaxed from where r²SCAN+rVV10 left them after a search in PBEsol, and corrected for its size, with r²SCAN+rVV10's changes of energy in a larger supercell of 114 atoms at four k-points", "program": "Our DFT code, after the semilocal runs in VASP 6.6.1, with our own scripts for the search, the relaxations and the size correction", "known_error": "As it's run here, against 9 measured levels of interstitials (all in Si or Ge), this method was 0.23 eV off on average, or 20% of the gap (54% at worst), and mostly too high, where guessing mid-gap is 26% off. Any that it didn't find in the gap (2) count as at its edge. That missed our pass mark, since it lacked over a fifth of the levels. It gave no value for 1 more. As it's run here, against 31 measured levels of 4d and 5d metals on a site (21 in Si or Ge), this method was 0.17 eV off on average, or 13% of the gap (32% at worst), and mostly too high, where guessing mid-gap is 25% off. Any that it didn't find in the gap (6) count as at its edge. That passed our mark. It gave no value for 2 more. The tests of the method as it's run here weren't blind: the calculation, and our rules for which values count, were refined after results on those cases had been seen, though nothing was fitted to them."}, "values": {"host_band_gap_eV": 1.38, "stable_charges": [1, 0], "transition_levels": [{"charges": "+1/0", "above_valence_band_eV": 1.23, "below_conduction_band_eV": 0.14, "doubt": "One of its states may have a widely spread carrier, so it is less sure"}]}}}, "agreement": "The functionals r²SCAN+rVV10, HSE06 and DD-RSH-CAM agree that this defect can turn positive (a donor level), and that it is stable at a charge of +1 and 0. A level counts here however deep it is, and needn't dope the crystal. The one level that can be compared is (+1/0): r²SCAN+rVV10, HSE06 and DD-RSH-CAM put it 93%, 93% and 89% of the way up their gaps, and differ by 4% of the gap. In HSE06 it is taken as shallow, with a hydrogen-like model's depth. These results aren't independent: the hybrids start from r²SCAN+rVV10's structures and spins, or from each other's, and try no other charge, and r²SCAN+rVV10 takes HSE06's band edges.", "formation_energy_from_the_elements_in_mid_gap": {"about": "The guest comes from its element at 0 K, and any atom that it replaces returns to its own, so no compound limits their chemical potentials. The Fermi level is in the middle of HSE06's gap, and each method has its own lowest charge there. The elements have r²SCAN's structures and magnetic orders in each method, but for weak moments and moves worth under 0.05 eV, and any change that r²SCAN found in a larger supercell is added in each. Unless it's noted otherwise, the r²SCAN and rev-vdW-DF2 values are VASP's, shifted by our DFT code's difference from it on single points in r²SCAN. The HSE06 value comes from the same code and supercells as its levels, with no dispersion forces. The rev-vdW-DF2 value comes from single points in VASP on r²SCAN's structures and spins, at each charge within 0.5 eV of the lowest in r²SCAN. HSE06's and rev-vdW-DF2's formation energies haven't been checked against measurements.", "r²SCAN+rVV10": {"program": "VASP, shifted towards our DFT code", "charge": 1, "energy_eV": 1.8}, "HSE06": {"program": "our DFT code", "charge": 1, "energy_eV": 1.88, "by_charge_with_fermi_level_at_valence_band_top_eV": {"+1": 1.21}}, "rev-vdW-DF2": {"program": "VASP, shifted towards our DFT code", "charge": 1, "energy_eV": 1.93}, "agreement": {"on_the_sign": "they agree", "spread_eV": 0.13, "spread_as_percent_of_the_mean_size": 7}}, "explaining_quantities": {"about": "These are for the first supercell, and the charges that came out stable, except those whose energy is only an estimate. Each functional relaxes from the last one's structure, and stops once it's predicted to gain under 8 meV more (16 in r²SCAN, after its first step), so distances may be a few hundredths of an Å off its own minimum, or still the last one's. One k-point can split bonds that should be equal, by as much as 6% for a soft centre in a narrow gap, and so a splitting of that size doesn't show a real distortion. A guest's move off its site may be false too. Orbitals are Kohn–Sham ones at the supercell's one k-point, which misses the band edges, and count from that functional's own valence-band top with no correction for the cell's charge, so they aren't transition levels. The nearest atoms needn't all be bonded.", "host_band_edges_on_r²SCAN+rVV10's_structure_with_the_mean_potentials_aligned": {"r²SCAN+rVV10": {"valence_band_top_eV": 0.0, "conduction_band_bottom_eV": 1.02}, "HSE06": {"valence_band_top_eV": -0.29, "conduction_band_bottom_eV": 1.19}}, "host_static_permittivity_in_r²SCAN_principal_values": [5.8, 14.8, 14.8], "r²SCAN+rVV10": {"moments_and_shares": "within VASP's atomic spheres", "by_charge": {"+1": {"nearest_atoms_Å": {"S": [2.52, 2.53, 2.53, 2.54, 2.54, 2.54]}, "largest_move_of_a_host_atom_Å": 0.16, "the_cell's_moment_μB": 0, "highest_filled_orbital": {"eV": -0.28, "percent_on_the_guest": 0}, "lowest_empty_orbital": {"eV": 1.12, "percent_on_the_guest": 8}}, "0": {"nearest_atoms_Å": {"S": [2.52, 2.52, 2.52, 2.52, 2.53, 2.53]}, "largest_move_of_a_host_atom_Å": 0.16, "the_cell's_moment_μB": 1, "moment_on_the_guest_μB": 0.06, "highest_filled_orbital": {"eV": 1.04, "percent_on_the_guest": 8}, "lowest_empty_orbital": {"eV": 1.15, "percent_on_the_guest": 7}}}}, "HSE06": {"moments_and_shares": "Hirshfeld's and Voronoi's, in our DFT code", "by_charge": {"+1": {"nearest_atoms_Å": {"S": [2.54, 2.54, 2.54, 2.55, 2.55, 2.55]}, "largest_move_of_a_host_atom_Å": 0.17, "the_cell's_moment_μB": 0, "highest_filled_orbital": {"eV": -0.31, "percent_on_the_guest": 0}, "lowest_empty_orbital": {"eV": 1.61, "percent_on_the_guest": 7}}}}, "DD-RSH-CAM": {"moments_and_shares": "Hirshfeld's and Voronoi's, in our DFT code", "by_charge": {"+1": {"nearest_atoms_Å": {"S": [2.54, 2.55, 2.55, 2.55, 2.55, 2.56]}, "largest_move_of_a_host_atom_Å": 0.17, "the_cell's_moment_μB": 0, "highest_filled_orbital": {"eV": -0.29, "percent_on_the_guest": 0}, "lowest_empty_orbital": {"eV": 1.62, "percent_on_the_guest": 7}}, "0": {"nearest_atoms_Å": {"S": [2.54, 2.54, 2.54, 2.55, 2.55, 2.55]}, "largest_move_of_a_host_atom_Å": 0.17, "the_cell's_moment_μB": 1, "moment_on_the_guest_μB": 0.06, "highest_filled_orbital": {"eV": 1.19, "percent_on_the_guest": 7}, "lowest_empty_orbital": {"eV": 1.64, "percent_on_the_guest": 7}}}}}, "structure": {"host": {"relaxed_in": "r²SCAN+rVV10", "relaxed_by": "our DFT code", "cell": {"a": 3.173, "c": 12.436}, "sites": [["Mo", "2c", "1/3", "2/3", 0.25], ["S", "4f", "1/3", "2/3", 0.6249]], "starting_structure": "a measured one from the Crystallography Open Database"}, "defect_in_r²SCAN+rVV10": {"supercell_vectors_Å": [[9.52, 0.0, 0.0], [4.76, 8.244, 0.0], [0.0, 0.0, 12.436]], "the_16_nearest_atoms_from_the_guest_by_charge_Å": {"+1": [["S", -1.6, -0.93, -1.72], ["S", 0.02, -1.86, 1.71], ["S", -1.6, 0.95, 1.71], ["S", 1.62, 0.94, 1.71], ["S", 0.01, 1.87, -1.72], ["S", 1.62, -0.93, -1.72], ["Mo", -1.59, -0.91, 3.24], ["Mo", -1.58, 0.93, -3.25], ["Mo", 1.61, -0.91, 3.24], ["Mo", 0.01, -1.84, -3.25], ["Mo", 0.01, 1.85, 3.24], ["Mo", 1.61, 0.93, -3.24], ["S", -3.15, -1.82, 1.65], ["S", -3.16, 1.83, -1.66], ["S", 0.01, -3.66, -1.66], ["S", 3.18, -1.82, 1.65]], "0": [["S", 0.01, -1.85, 1.71], ["S", 0.01, 1.86, -1.71], ["S", -1.6, 0.94, 1.71], ["S", -1.61, -0.93, -1.71], ["S", 1.62, -0.93, -1.71], ["S", 1.62, 0.94, 1.7], ["Mo", -1.58, 0.92, -3.24], ["Mo", -1.59, -0.91, 3.24], ["Mo", 0.01, -1.84, -3.24], ["Mo", 1.6, -0.91, 3.24], ["Mo", 0.01, 1.85, 3.24], ["Mo", 1.6, 0.92, -3.24], ["S", -3.16, -1.82, 1.66], ["S", -3.16, 1.83, -1.66], ["S", 0.01, -3.66, -1.66], ["S", 3.18, -1.82, 1.66]]}}}, "notes": {"on all the methods": ["Charges from +3 to −1 were calculated, in a supercell of 54 atoms whose images lie 9.5 Å apart. There, at one mean-value k-point, away from Γ, VASP relaxed 48 defect structures with PBEsol, and then, with r²SCAN+rVV10, the best at each charge that the defect held. A relaxation stops, often at its first step in the second functional, once it is predicted to gain under 4 meV more in the first or 8 meV in the second (16 after its first step), and that gain is counted. One that runs out of steps may have up to 50 meV left. The size correction (after Kumagai and Oba) uses a static permittivity of 5.8 to 14.8 by axis. That correction takes the crystal as uniform, and served for the search's comparisons of sites, structures and spins in PBEsol and r²SCAN+rVV10, and for relaxation energies. For the formation energies and levels it was then replaced, in each functional and supercell, by a like correction for a Gaussian charge in a stack of dielectric slabs, one for each layer, with 0.7 Å of vacuum between them and the same overall permittivities. That includes a dipole across the nearest gap between layers, whose size was matched to the far atoms' potentials. None of the tests against measurements used the slabs. Of the structures in PBEsol, 36 began from random places, at charges of +1, 0 and −1. Where PBEsol left other forms near the best there, the lowest few were relaxed in r²SCAN+rVV10 too. That stage found no clearly lower state that is counted. Since the first supercell's size can decide between close structures, one more of them, at a charge of +1, was relaxed in r²SCAN+rVV10 in a larger one too. No clearly lower state came of that.", "Only its likeliest places and some random ones were calculated, so a lower one may have been missed.", "A guest that takes a host atom's site, and leaves that atom between the others, can count as this defect too, but the search often misses such forms. The values aren't compared with those of the two as separate defects, which may cost less.", "Only the nearest neighbours are listed, so longer bonds may be left out.", "Every value leaves out spin–orbit coupling, which in r²SCAN+rVV10 hardly changes the host's gap.", "The host was relaxed with its symmetry kept. On a coarser k-mesh that both codes took, VASP's gap with the supercell's PAW files differs from our DFT code's in HSE06 by +0.013 eV (+0.9%), and in DD-RSH-CAM by +0.011 eV (+0.7%).", "DD-RSH-CAM's share of exact exchange comes from the electronic permittivity in r²SCAN, and wasn't made self-consistent. Fitted to the screening in the random-phase approximation on r²SCAN's bands, its inverse range is 1.39 Å⁻¹.", "The search can still miss a lower structure. In 91 settled defects of a random sample, twelve further random starting structures at each charge that they held lowered the least energy at some Fermi level by over 0.1 eV in 11, in r²SCAN's first supercell. The median of those falls was 0.4 eV (17% of the gap), and the largest 1.9 eV. Counting unstable charges too, 27 of 424 states fell by over 0.1 eV. This record's values include no such further random structures.", "To scale any error here, 0.1 eV is 6.8% of this crystal's gap in HSE06. The tests and other runs of ours that the methods' notes cite mostly used earlier builds of the programs."], "on r²SCAN+rVV10": ["Aligned by the mean electrostatic potential, HSE06's valence-band top lies 0.29 eV below r²SCAN+rVV10's, and its conduction-band bottom 0.17 eV above r²SCAN+rVV10's, whose gap is 1.02 eV with the supercell's settings. Unless it is said below, a deep level stays put while those edges move, so its depth changes by that edge's shift.", "With r²SCAN+rVV10, VASP also relaxed the states that are stable or nearly so in a larger supercell, of 114 atoms whose images lie 13.8 Å apart, and corrected them likewise. That changed their energies by +0.07 eV at +1, +0.01 eV at 0 and −0.06 eV at −1. In that cell they and the perfect crystal were last relaxed with four k-points in place of one, which by itself changed their energies by up to 0.01 eV, except that a state with a trapped or a widely spread carrier kept one, and takes that change from a state without it. The results include those changes, while the structures are the first cell's. Any other charge takes the change of the nearest one that was repeated. Counting from the valence-band top, the first cell alone gave (+1/0) shallow, about 0.09 eV from the conduction-band bottom by a hydrogen-like model.", "At a charge of 0 the electron has a wide orbital made of the band's own states, so that electron's energy is counted from the conduction-band bottom, and moves with it from r²SCAN to HSE06.", "At a charge of +1, it has 6 S at 2.53 Å. At a charge of 0, with one unpaired electron, it has 6 S at 2.53 Å.", "Each layer's mean position in its plane was held, since in a supercell one defect can make whole layers slide, as it couldn't in a large crystal. Where Ag has a partly filled d or f shell, its levels are less sure, since r²SCAN misplaces such a shell.", "With the Fermi level at the valence-band top, the formation energy is 4.04 eV at a charge of −1. By these runs that charge is never stable, and in a larger cell the defect may not keep it.", "The level (+1/0) is probably shallow, since nearly all of its depth is the correction for the cell's size.", "The chemical potentials rest on energies at 0 K in r²SCAN+rVV10, by our DFT code, of the elements, the host and any competing phases, each relaxed within its symmetry and searched for lower magnetic states in small cells. Those phases were picked from lists of known and predicted crystals by earlier calculations and learned potentials' estimates, so one may have been missed. Unmeasured cells that seem to be only the host with a little of the guest weren't counted."], "on HSE06": ["Our DFT code then relaxed the perfect cell and three of the defect's structures in HSE06, on the same lattice but without dispersion forces. The perfect cell's atoms moved by up to 0.02 Å, which gained 0.14 eV, and the defect's structures were given the same moves beforehand. The valence-band top and the gap of 1.35 eV are HSE06's by our DFT code for the crystal's own cell, whose atoms were relaxed likewise, but on a k-mesh and with its symmetry kept. That narrowed the gap by 0.13 eV.", "At each structure's end our DFT code searched for a lower electronic state, with the net spin free. The atoms were held in that search, so it can miss a state that is lower only once they have moved. At a charge of −1 that search didn't finish.", "With r²SCAN+rVV10, VASP also relaxed the states that are stable or nearly so in a larger supercell, of 114 atoms whose images lie 13.8 Å apart, and corrected them likewise. That changed their energies by +0.07 eV at +1, +0.01 eV at 0 and −0.06 eV at −1. In that cell they and the perfect crystal were last relaxed with four k-points in place of one, which by itself changed their energies by up to 0.01 eV, except that a state with a trapped or a widely spread carrier kept one, and takes that change from a state without it. HSE06 wasn't run in that cell, and its energies at those charges are given the same changes. Any other charge takes the change of the nearest one that was repeated.", "As the Fermi level rises through the gap, the defect's charge goes from +1 to 0. (+1/0) is shallow: no deeper state of its electron was found, and a hydrogen-like model with a calculated band mass of 0.78 free-electron masses binds it by roughly 0.09 eV. No negative state was found to be stable in the gap (though the crossing (+1/−1) lies only 0.03 eV inside the conduction band).", "Counting from the valence-band top, the study from r²SCAN+rVV10's energies, in HSE06's gap of 1.48 eV on r²SCAN's structure, has (+1/0) at 1.38 eV.", "At a charge of +1, it has 6 S at 2.55 Å.", "The defect's own relaxation in HSE06 gained 0.00 eV at +1, 0.00 eV at 0 and 0.01 eV at −1.", "Each layer's mean position in its plane was held, since in a supercell one defect can make whole layers slide, as it couldn't in a large crystal. Where Ag has a partly filled d or f shell, its levels are less sure, since its starting structures and spins come from semilocal functionals, and a hybrid too can misplace such a shell.", "A shallow level's depth isn't the hybrid's own, since the model takes the mass and permittivity that the study in r²SCAN used."], "on DD-RSH-CAM": ["Our DFT code then relaxed the perfect cell and three of the defect's structures in DD-RSH-CAM, on the same lattice but without dispersion forces. The perfect cell's atoms moved by up to 0.02 Å, which gained 0.14 eV, and the defect's structures were given the same moves beforehand. The valence-band top and the gap of 1.38 eV are DD-RSH-CAM's by our DFT code for the crystal's own cell, whose atoms were relaxed likewise, but on a k-mesh and with its symmetry kept. That narrowed the gap by 0.11 eV. DD-RSH-CAM's share of exact exchange falls from 100% at short range to 8% at long range, which is the inverse of the crystal's electronic permittivity, and is half way between at 0.3 Å. Where a band edge is made of d levels whose shell isn't full, DD-RSH-CAM's gap can be far too wide: by 1 to 3 eV in the monoxides from MnO to NiO (Liu et al., 2020, J. Phys.: Condens. Matter 32, 015502). In our tests it is 0.7 eV too wide in TiO₂, whose shell is empty, and in LiCoO₂, whose cobalt has no moment, it is 6.5 eV where HSE06 gives 4.2.", "A carrier is widely spread in the hybrid. Such an electron's level is less sure, and for interstitial 3d metals in Si has come out too shallow.", "At each structure's end our DFT code searched for a lower electronic state, with the net spin free. The atoms were held in that search, so it can miss a state that is lower only once they have moved. For the states that count it found none more than 0.03 eV lower.", "With r²SCAN+rVV10, VASP also relaxed the states that are stable or nearly so in a larger supercell, of 114 atoms whose images lie 13.8 Å apart, and corrected them likewise. That changed their energies by +0.07 eV at +1, +0.01 eV at 0 and −0.06 eV at −1. In that cell they and the perfect crystal were last relaxed with four k-points in place of one, which by itself changed their energies by up to 0.01 eV, except that a state with a trapped or a widely spread carrier kept one, and takes that change from a state without it. DD-RSH-CAM wasn't run in that cell, and its energies at those charges are given the same changes. Any other charge takes the change of the nearest one that was repeated.", "As the Fermi level rises through the gap, the defect's charge goes from +1 to 0. (+1/0) lies 1.23 eV above the valence-band top and 0.14 eV below the conduction-band bottom. No negative state was found to be stable in the gap (though the crossing (0/−1) lies only 0.09 eV inside the conduction band).", "Counting from the valence-band top, the study from r²SCAN+rVV10's energies, in HSE06's gap of 1.5 eV, has (+1/0) at 1.38 eV. That puts (+1/0) 0.10 eV below HSE06's conduction-band bottom.", "At a charge of +1, it has 6 S at 2.55 Å. At a charge of 0, with one unpaired electron, it has 6 S at 2.55 Å.", "The defect's own relaxation in DD-RSH-CAM gained 0.01 eV at +1, 0.01 eV at 0 and 0.01 eV at −1. At a charge of 0 a carrier has a wide orbital, which in so small a cell gains up to 0.16 eV too much by exchange with itself, so it may be bound that much less.", "Each layer's mean position in its plane was held, since in a supercell one defect can make whole layers slide, as it couldn't in a large crystal. Where Ag has a partly filled d or f shell, its levels are less sure, since its starting structures and spins come from semilocal functionals, and a hybrid too can misplace such a shell."]}, "run_times": ["HSE06 single point, with a search for lower states, in our DFT code (54 atoms): 173 s on 8 vCPUs (AMD EPYC).", "HSE06 relaxation, with a search for lower states, in our DFT code, 4 runs (54 to 55 atoms): 100 to 2,322 s each on 8 vCPUs (AMD EPYC, Intel Xeon).", "HSE06 band edges of the host in our DFT code, 2 runs (6 atoms): 11 to 12 s each on 16 vCPUs (AMD EPYC, Intel Xeon).", "HSE06 relaxation of the host's own cell in our DFT code (6 atoms): 13 s on 8 vCPUs (AMD EPYC).", "DD-RSH-CAM single point, with a search for lower states, in our DFT code (54 atoms): 247 s on 8 vCPUs (AMD EPYC).", "DD-RSH-CAM relaxation, with a search for lower states, in our DFT code, 4 runs (54 to 55 atoms): 138 to 1,907 s each on 8 vCPUs (AMD EPYC, Intel Xeon).", "DD-RSH-CAM band edges of the host in our DFT code, 2 runs (6 atoms): 12 to 15 s each on 16 vCPUs (AMD EPYC, Intel Xeon).", "DD-RSH-CAM relaxation of the host's own cell in our DFT code (6 atoms): 11 s on 8 vCPUs (AMD EPYC).", "HSE06 single point of a reference in our DFT code (1 atoms): 9 s on 8 vCPUs (AMD EPYC).", "r²SCAN+rVV10 single point, with a search for lower states, in our DFT code, 3 runs (54 to 55 atoms): 63 to 136 s each on 8 vCPUs (AMD EPYC, Intel Xeon).", "r²SCAN+rVV10 single point of a reference in our DFT code (1 atoms): 4 s on 8 vCPUs (AMD EPYC)."]}